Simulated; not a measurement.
{"formula": "Ca6RuN5", "space_group": "Cmcm", "property": "refractive index and optical absorption", "method": {"name": "r²SCAN by independent particles, moved to HSE06's gap, without excitons, local fields, phonons or spin–orbit coupling", "program": "dft", "known_error": "We have no test on magnets, and in our tests on 54 other crystals with direct gaps over 1.2 eV, it missed the refractive index measured below the gap by 3% on average."}, "notes": ["The onsets share the error of HSE06's gap. In our one test on a magnet of a 4d or 5d metal HSE06's gap was about 2 eV wider than the measured one, and in 44 magnetic insulators of 3d metals it missed by 0.7 eV on average.", "Coordinates of k are in the reciprocal axes of the conventional cell.", "The remaining notes are on the crystal's structure and ground state.", "r²SCAN can choose the wrong magnetic order, or give one to a crystal that really has none."], "caution": "Some of these results are doubtful; see the notes after them.", "structure": {"cell": {"a": 10.769, "b": 6.297, "c": 12.378}, "sites": [["Ca", "8f", 0, 0.0954, 0.118], ["Ca", "16h", 0.196, 0.3004, 0.6174], ["Ru", "4c", 0, 0.4815, 0.25], ["N", "4c", 0, 0.792, 0.25], ["N", "8e", 0.1674, 0, 0], ["N", "8g", 0.1533, 0.3484, 0.25]], "relaxed_in": "r²SCAN", "starting_structure": "a guess, made by putting other elements into another crystal's structure, and relaxing or resizing it with learned potentials"}, "values": {"refractive_index_at_long_wavelengths": 2.43, "electronic_permittivity": 5.91, "refractive_index_at_589_nm": 2.45, "refractive_index_at_589_nm_by_polarisation": {"along a": 2.44, "along b": 2.47, "along c": 2.45}, "birefringence_at_long_wavelengths": 0.149, "birefringence_at_589_nm": 0.027, "abbe_number": null, "onset_of_direct_absorption_at_1_per_μm_eV": 1.5, "onset_above_band_gap_eV": 0.0, "onset_of_direct_absorption_at_10_per_μm_eV": 3.27, "direct_absorption_at_589_nm_per_μm": 6.2, "efficiency_of_an_ideal_solar_cell_0.5_μm_thick_by_direct_absorption_percent": 30.1}, "ground_state": {"method": "r²SCAN", "program": "dft", "energy_above_hull_meV_per_atom": 43, "magnetic_order": "antiferromagnetic", "kind_of_order_is_decided_in_this_method": false}, "notes_on_the_results": {"notes": ["Every transition is moved up by 0.82 eV, which makes the least direct gap 1.50 eV, as in HSE06. That is also its band gap.", "The transition across r²SCAN's least direct gap, at a point near k = (0.57, 0.42, 0), is weak: its Kane energy 2|p|²/m is 0.04 eV, as a mean over polarisations (0.05 along a, 0.07 along b and 0.00 along c). No transition at that point up to 3.0 eV higher has a mean Kane energy of 1 eV.", "Some polarisation reaches 1 per μm at 1.50 eV, and at 1.72 eV all of them do, a spread of 0.22 eV. By axis, it is first reached at 1.50 eV along a, 1.50 eV along b and 1.72 eV along c.", "Up to 9 eV, the mean ε₂, smoothed, has 5 peaks, of which the lowest in energy and the most prominent are 1.6 at 1.6 eV, 6.4 at 3.7 eV, 6.4 at 4.9 eV and 5.7 at 6.5 eV.", "Light of 589 nm lies above the direct gap, so the index there is the real part of a complex one, which we haven't tested and which can change fast with the wavelength. The mean index rises by 0.0196 from 656 to 486 nm, for an Abbe number of 73.7, which doesn't count, since the crystal absorbs at or near those wavelengths.", "Sunlight (AM1.5G) offers 29.0 mA/cm² above the band gap of 1.50 eV, of which a film 500 nm thick on a mirror, with no reflection at its front, absorbs 27.2. With only the radiative loss of a perfect absorber with that gap, a film's efficiency would be 30.1%. That is as uncertain as the absorption near the edge.", "The shift exceeds the gap that it corrects, so the strength of the absorption near the edge is uncertain. Where that absorption is strong, the index is uncertain too, even at long wavelengths. In a magnet one shift for all transitions is crude, and those within an ion's own shell, which colour many such crystals, are missing.", "The remaining notes are on the crystal's structure and ground state.", "The crystal's relaxation began in space group P6_3/mcm with 24 atoms in the primitive cell, and didn't keep that symmetry.", "The magnetic order is undecided, since the lowest states are too close to rank with confidence.", "The gap depends on the order: in r²SCAN and on the same k-points, another state, with a net moment of 1.0 μB per formula unit, has a gap that is 0.10 eV narrower.", "Without a U, the gap in r²SCAN of a compound with moments on an open d shell can be several times too narrow.", "The ground state leaves out spin–orbit coupling, which is strong on Ru, and can change or remove the moments, and with them the order and any gap."]}, "run_times": {"this_property": ["HSE06 single point with band energies (24 atoms, 24 k-points, bands at 5 k-points, spin-polarised): 2.6 min on 16 vCPUs (AMD EPYC).", "r²SCAN single point with independent-particle optics, 2 runs (24 atoms, 108 k-points, spin-polarised): 73 s (1 k-point for the optics, 103 empty bands) and 21 min (154 empty bands) on 16 vCPUs (AMD EPYC).", "Together these used 6.5 vCPU-hours."]}}